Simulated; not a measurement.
{"formula": "PbZrO3", "space_group": "Amm2", "property": "point defect", "of": {"defect": "O vacancy", "site": ["O", "4e", 0.5, 0.2342, 0.1516]}, "method": {"name": "HSE06 supercell at one k-point, with the atoms held where r²SCAN left them after a search in PBEsol, and corrected for its size", "program": "VASP 6.6.1, with our DFT code for the band gap and the permittivities, and pydefect 0.10.1 for the correction", "known_error": "Seven anion vacancies' levels were 0.5 eV from measured ones on average."}, "notes": ["The study in r²SCAN has these doubts. A charge more negative than −2 would be unusual for this defect, and isn't counted. Its last electrons may be trapped on the host's atoms beside it. Whether a charge more negative than −2 is stable isn't known, since that turns on an energy that this method can't give. The hybrid ran only on its structures, so a level beside a charge of −4 isn't settled here either.", "In such a compound of Pb, HSE06's gap may be too wide as well as too narrow, and the levels' depths err with it.", "The remaining notes are on the crystal's structure and ground state.", "A real form can lie above another if it is made at high pressure or temperature. DFT can also misrank two forms, as r²SCAN puts rutile above anatase, and hcp Co above bcc.", "The gap in r²SCAN is typically 20 to 30% too narrow, by our tests.", "With spin–orbit coupling a gap in r²SCAN is usually too narrow, so it needn't be nearer the real one than the gap without."], "caution": "Some of these results are doubtful; see the notes after them.", "structure": {"cell": {"a": 4.134, "b": 5.894, "c": 6.024}, "sites": [["Pb", "2a", 0, 0, 0], ["Zr", "2b", 0.5, 0, 0.4408], ["O", "2a", 0, 0, 0.389], ["O", "4e", 0.5, 0.2342, 0.1516]], "relaxed_in": "r²SCAN", "starting_structure": "a calculated one from the Materials Project"}, "values": {"host_band_gap_eV": 3.69, "stable_charges": [2, 0, -2], "further_charges_may_be_stable": true, "transition_levels": [{"charges": "+2/0", "above_valence_band_eV": 2.9, "below_conduction_band_eV": 0.79}, {"charges": "0/-2", "above_valence_band_eV": 3.51, "below_conduction_band_eV": 0.18}]}, "ground_state": {"method": "r²SCAN", "program": "our DFT code", "energy_above_hull_meV_per_atom": 41, "magnetic_order": "none"}, "notes_on_the_results": {"notes": ["By its imaginary polar vibration the perfect crystal would distort at 0 K, and these numbers are for the undistorted form.", "Charges from +2 to −4 were calculated, in a supercell of 60 atoms whose images lie 10.2 Å apart. There, at one mean-value k-point, away from Γ, VASP relaxed 17 defect structures with PBEsol, and then, with r²SCAN, the best at each charge that the defect held. A relaxation stops, often at its first step in the second functional, once it is predicted to gain under 4 meV more in the first or 8 meV in the second, and that gain is counted. One that runs out of steps may have up to 50 meV left. The size correction (after Kumagai and Oba) uses a static permittivity taken as 21 to over 200 by axis. In our DFT code's perturbation theory with r²SCAN a polar vibration is imaginary, at 79i cm⁻¹, so the crystal has no static permittivity of its own, and that vibration is taken as real and very soft. Of two sites it is on the one that is lowest at a charge of +2, by 0.24 eV in PBEsol. Its other charges were started only there, and on another site its levels may differ.", "VASP then ran HSE06 on seven of the defect's structures and on the perfect cell, with the atoms held. Those are the states that were stable in r²SCAN or might become so, and the hybrid hasn't tested any other charge. The valence-band top is the perfect cell's highest level, moved by r²SCAN's step from its k-point to the true top, and the gap of 3.7 eV is HSE06's by our DFT code. These values leave out spin–orbit coupling, which narrows the ground state's gap by 0.28 eV.", "As the Fermi level rises through the gap, the defect's charge seems to go from +2 to 0, then −2, then −4. (+2/0) lies 2.90 eV above the valence-band top and 0.79 eV below the conduction-band bottom. It takes more than one electron at once (negative U), and there the charge +1 lies 0.15 eV higher. (0/−2) lies 3.51 eV above the valence-band top and 0.18 eV below the conduction-band bottom. It takes more than one electron at once (negative U), and there the charge −1 lies 0.23 eV higher. (−2/−4) isn't settled, and came out 3.67 eV above the valence-band top and 0.02 eV below the conduction-band bottom. It takes more than one electron at once (negative U), and there the charge −3 lies 0.22 eV higher.", "Counting from the valence-band top, the study from r²SCAN's energies, in the same gap, has (+2/0) at 2.83 eV; (0/−2) at 3.48 eV; (−2/−4) at 3.57 eV. Not all of that study's levels are settled.", "At a charge of +2, its 2 nearest Zr (at first 2.02 to 2.22 Å away) move about 0.2 Å outwards. At a charge of 0, its 2 nearest Zr (at first 2.02 to 2.22 Å away) move about 0.2 Å outwards. At a charge of −2, its 2 nearest Zr (at first 2.02 to 2.22 Å away) move about 0.05 Å outwards. At a charge of −4, its 2 nearest Zr (at first 2.02 to 2.22 Å away) move about 0.25 Å inwards.", "At a charge of −3 at least one starting structure didn't settle, or rearranged the whole cell, and is left out. That near the conduction-band bottom, and at so high a charge, (0/−2) and (−2/−4) may not lie in the gap at all, given the error of the correction for the cell's size.", "The remaining notes are on the crystal's structure and ground state.", "Another structure of this formula, a measured one (COD 2003071) in space group Pbam, lies 8 meV per atom below the crystal."]}, "run_times": {"this_property": ["Our DFT code, r²SCAN single point (5 atoms, 128 k-points): 8 s on 4 vCPUs (Intel Xeon).", "Our DFT code, HSE06 single point with band energies (5 atoms, 105 k-points, bands at 5 k-points): 24 s on 16 vCPUs (AMD EPYC).", "Our DFT code, r²SCAN single point with band energies (5 atoms, 250 k-points, bands at 4 k-points): 6 s on 4 vCPUs (AMD EPYC).", "Our DFT code, r²SCAN DFPT Γ-point phonons, permittivity and Born charges with their ground state (5 atoms, 128 k-points, 128-point k-mesh for the density and further k-points of its own for the field's response): 40 s on 4 vCPUs (Intel Xeon).", "pydefect, finite-size charge corrections, 27 runs: 2 to 3 s each on 4 vCPUs, summing to 56 s.", "Its runs, timed or not, include those on the perfect crystal, and the semilocal search for the defect's structures."]}}